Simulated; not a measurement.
{"material": "amorphous SiO₂/largely crystalline HfO₂ with an oxide layer of 75% Al and 25% Lu", "family": "dipole layers between amorphous silica and largely crystalline hafnia", "design": {"dopant": "Al", "codopant": "Lu", "share": 25}, "added_cations_1e14_per_cm2": {"Al": 5.44, "Lu": 1.81}, "method": "Learned potentials made this structure. NEP89 quenched the two films, and PET-MAD relaxed them, and then, with every mass set to 25 u, melted the middle of the stack at 5000 K, held it at 3200 K for 4.5 ps, cooled it to 1400 K in 9 ps and then to 100 K, and relaxed it. r²SCAN at 500 eV (PAW, Γ point, dipole correction) then relaxed it for up to 12 steps, towards 0.12 eV/Å. Atoms tagged 0 stayed where the potentials put them, and those tagged 2 moved as one body. The undoped stacks' and crystalline oxides' values were calculated beforehand in the DFT code, with the same PAW files. A threshold shift is the vacuum step of a blank, which is the same stack with a layer of HfO₂, less this stack's.", "check_against_measurements": "This method missed its check: for six elements, differences between mean shifts were 0.32 V off, where 0.25 was allowed and predicting no change gives 0.44. That supports a large change's direction, and not its size. The other quantities are unchecked. Measured with Al alone, in other stacks: +40 mV for each 10¹⁴/cm² (Suarez-Segovia et al., IEEE Electron Device Letters), and +0.12 V for 0.56 nm of its oxide (Zheng et al., IEEE Transactions on Electron Devices, 2022). No measured shift was compared for Lu.", "limits": "There is no silicon channel, gate metal or fixed charge, and the layer was put at the interface by hand. The potentials have no explicit long-range electrostatics. PET-MAD's energies favour large dipoles more than r²SCAN's do, so it probably exaggerates differences between layers. The slab's free faces can set its gap. The melt's height is fixed by an assumed volume for each oxide, which the added thickness mostly repeats.", "note": "This is one small glass. Its step scatters from glass to glass by 0.6 to 1.2 V, depending on the layer, so only the mean of many is a prediction. A state's shares are as the DFT code divides it among the atoms, and another division would give other shares.", "zero_of_the_shifts": "The blank only adds HfO₂ to HfO₂, which should shift nothing, yet its vacuum step lies 0.26 ± 0.05 V from that of the stack with no layer, for an unknown cause. So the zero of these shifts is unsure by about that much, and those from the blank were mostly more negative than the measured ones. This layer's mean shift is negative from the blank and positive from the stack with no layer, so the calculation doesn't show which way it moves a threshold.", "threshold_shift_of_all_cells_V": {"mean": -0.041, "standard_error": 0.077, "cells": 127, "mean_from_the_stack_with_no_layer": 0.223}, "r2SCAN": {"vacuum_step_hafnia_less_silica_eV": -1.445, "slab_gap_eV": 4.071, "highest_filled_state_shares": {"Si": 0.0, "O": 0.95, "Hf": 0.04, "Al": 0.0, "Lu": 0.0}, "lowest_empty_state_shares": {"Si": 0.0, "O": 0.39, "Hf": 0.59, "Al": 0.01, "Lu": 0.01}, "threshold_shift_V": -0.063, "largest_force_left_eV_per_angstrom": 0.093, "dopants": {"Al": {"effective_coordination_number": 4.08, "oxygen_bond_angstrom": 1.786, "share_of_its_oxygens_on_Si": 0.32, "share_of_its_oxygens_on_Hf": 0.64}, "Lu": {"effective_coordination_number": 4.69, "oxygen_bond_angstrom": 2.175, "share_of_its_oxygens_on_Si": 0.1, "share_of_its_oxygens_on_Hf": 0.7}}, "Si_O_Si_bridges": 43, "oxygens_on_one_Si": 10, "O_O_bonds": 0}, "structure_from_the_learned_potentials": {"cell_angstrom": [10.5, 10.5, 29.0], "elements": "Si O O O O O O Si O Si O O Si O Si Si O O O O O O O Si O Si Si Si O Si O O Si O Si O O O Si Si O O O O O O Si Si O O O O O O Si Si O O O O O Si Si O O O O Si O Si O Si O Hf Hf O Hf Hf Hf O O Hf Hf O O Hf Hf O Hf O O O O O O O Hf O Hf Hf O O O Hf O O O O O O Hf O O Hf O O O Hf O O O Hf O O O Hf O Hf O O O O O O O Hf Hf O Hf Hf O O O O O Al Al O O Al Al O O Al O O O O Al O O Lu Lu O", "tags": "00010101010100010110011010101001110000010110100111100011001011001011111012222121222122121121212221111221221122111111122222211221112121211221211111111111111111111111", "positions_angstrom": [[4.192, 7.309, 6.392], [10.113, 2.678, 7.068], [5.676, 0.878, 5.27], [4.428, 4.331, 11.886], [7.445, 2.252, 6.775], [2.938, 8.076, 12.481], [2.158, 2.069, 6.546], [4.383, 8.658, 11.992], [2.629, 6.923, 6.164], [1.791, 1.485, 12.494], [1.363, 6.406, 8.492], [2.698, 5.794, 10.586], [7.486, 5.762, 8.726], [6.693, 7.176, 8.613], [5.198, 10.013, 6.089], [8.876, 0.233, 9.818], [8.448, 8.192, 6.525], [7.775, 5.267, 10.228], [8.6, 6.632, 12.447], [10.499, 6.681, 6.125], [5.989, 3.708, 5.402], [3.945, 3.491, 9.582], [1.666, 8.412, 10.144], [3.377, 1.341, 7.342], [10.173, 8.711, 11.81], [1.363, 6.176, 6.864], [0.798, 9.53, 10.965], [5.959, 2.256, 6.152], [4.491, 10.247, 12.159], [1.162, 3.162, 7.228], [6.44, 9.789, 7.11], [9.458, 4.278, 12.052], [1.533, 6.777, 10.03], [10.493, 0.019, 9.964], [8.837, 1.728, 7.372], [5.156, 6.067, 6.032], [8.263, 9.516, 8.928], [6.666, 4.734, 7.772], [5.213, 7.354, 9.23], [9.574, 3.059, 13.107], [4.788, 8.552, 5.486], [5.225, 2.394, 13.55], [5.097, 5.821, 9.787], [4.737, 2.256, 7.252], [8.173, 0.219, 11.254], [1.644, 3.34, 8.783], [6.424, 5.077, 6.178], [8.173, 0.579, 12.846], [6.869, 0.076, 13.586], [2.65, 1.629, 13.901], [2.102, 4.396, 18.046], [8.926, 6.031, 8.043], [8.643, 1.626, 8.98], [3.774, 10.405, 6.758], [5.528, 3.903, 12.956], [8.17, 5.188, 11.771], [4.245, 7.67, 7.989], [7.83, 5.786, 5.677], [4.832, 8.325, 10.444], [1.404, 4.589, 6.541], [9.72, 3.56, 14.638], [10.13, 7.162, 12.204], [8.938, 6.659, 6.532], [8.978, 0.225, 6.76], [8.442, 0.629, 16.517], [2.813, 1.052, 8.839], [0.261, 6.364, 10.952], [2.684, 2.469, 9.669], [2.456, 2.254, 11.235], [4.003, 4.861, 10.427], [6.927, 4.567, 12.593], [8.029, 9.513, 7.318], [0.833, 4.175, 20.117], [9.597, 1.503, 23.304], [4.35, 9.336, 22.203], [0.851, 7.897, 23.727], [6.098, 1.501, 23.304], [2.616, 0.144, 15.707], [9.597, 6.752, 23.302], [2.956, 6.944, 18.08], [2.599, 8.22, 21.91], [7.847, 9.339, 22.206], [2.599, 6.749, 23.3], [3.99, 4.339, 19.917], [0.845, 5.457, 23.669], [0.848, 4.086, 22.201], [6.71, 6.034, 17.273], [7.843, 5.459, 23.676], [2.709, 0.261, 19.6], [0.927, 9.855, 20.081], [7.85, 2.651, 23.73], [0.407, 6.991, 13.647], [6.099, 2.972, 21.914], [2.613, 9.671, 17.754], [7.85, 7.901, 23.73], [4.348, 7.898, 23.728], [7.847, 4.089, 22.204], [4.304, 9.406, 19.971], [2.441, 5.674, 16.462], [6.149, 0.394, 19.615], [6.982, 1.97, 19.078], [2.599, 2.969, 21.909], [4.346, 2.648, 23.728], [4.655, 8.211, 18.215], [7.844, 0.21, 23.678], [9.586, 0.25, 21.719], [6.139, 9.656, 17.939], [5.204, 7.448, 16.406], [0.851, 2.648, 23.728], [2.594, 0.245, 21.718], [2.232, 5.585, 19.709], [4.226, 4.44, 16.69], [0.649, 1.144, 15.727], [3.751, 3.138, 15.055], [9.973, 9.499, 18.216], [4.388, 1.461, 19.392], [7.177, 6.291, 15.187], [0.849, 9.336, 22.202], [9.597, 8.224, 21.915], [6.094, 0.249, 21.718], [0.845, 0.207, 23.671], [4.348, 4.087, 22.201], [2.595, 5.495, 21.717], [9.222, 8.882, 15.696], [0.688, 6.762, 16.647], [6.099, 6.749, 23.303], [6.092, 5.498, 21.716], [3.764, 3.138, 18.351], [4.365, 10.346, 14.959], [8.286, 7.234, 17.424], [4.349, 0.206, 23.674], [5.749, 6.816, 18.878], [6.1, 8.222, 21.915], [8.022, 9.874, 19.828], [9.586, 5.499, 21.717], [5.313, 6.743, 14.542], [8.151, 9.29, 17.457], [9.598, 2.974, 21.915], [2.599, 1.5, 23.301], [1.022, 8.209, 18.101], [4.348, 5.456, 23.673], [3.144, 6.665, 14.834], [7.299, 4.25, 17.392], [0.921, 7.102, 19.645], [9.481, 0.128, 13.644], [0.455, 2.949, 15.712], [2.048, 7.782, 13.937], [0.412, 2.263, 12.72], [8.219, 2.217, 12.886], [9.712, 0.074, 15.334], [5.21, 0.472, 13.553], [3.6, 1.909, 16.554], [4.995, 4.71, 14.278], [0.572, 2.962, 18.838], [9.831, 1.731, 19.208], [1.6, 10.451, 12.028], [2.046, 1.981, 18.81], [10.341, 3.374, 17.284], [9.735, 0.08, 19.816], [1.67, 9.09, 15.031], [1.916, 3.97, 15.315], [9.311, 6.865, 15.387], [8.365, 2.476, 17.64], [5.44, 7.834, 12.964]]}, "structure_after_r2SCAN": {"cell_angstrom": [10.5, 10.5, 29.0], "elements": "Si O O O O O O Si O Si O O Si O Si Si O O O O O O O Si O Si Si Si O Si O O Si O Si O O O Si Si O O O O O O Si Si O O O O O O Si Si O O O O O Si Si O O O O Si O Si O Si O Hf Hf O Hf Hf Hf O O Hf Hf O O Hf Hf O Hf O O O O O O O Hf O Hf Hf O O O Hf O O O O O O Hf O O Hf O O O Hf O O O Hf O O O Hf O Hf O O O O O O O Hf Hf O Hf Hf O O O O O Al Al O O Al Al O O Al O O O O Al O O Lu Lu O", "tags": "00010101010100010110011010101001110000010110100111100011001011001011111012222121222122121121212221111221221122111111122222211221112121211221211111111111111111111111", "positions_angstrom": [[4.192, 7.309, 6.392], [10.113, 2.678, 7.068], [5.676, 0.878, 5.27], [4.414, 4.34, 11.898], [7.445, 2.252, 6.775], [2.928, 8.033, 12.489], [2.158, 2.069, 6.546], [4.374, 8.617, 12.008], [2.629, 6.923, 6.164], [1.774, 1.454, 12.495], [1.363, 6.406, 8.492], [2.69, 5.783, 10.589], [7.486, 5.762, 8.726], [6.693, 7.176, 8.613], [5.198, 10.013, 6.089], [8.873, 0.235, 9.82], [8.448, 8.192, 6.525], [7.773, 5.25, 10.223], [8.594, 6.593, 12.441], [10.499, 6.681, 6.125], [5.989, 3.708, 5.402], [3.943, 3.476, 9.601], [1.652, 8.395, 10.153], [3.377, 1.341, 7.342], [10.151, 8.683, 11.807], [1.363, 6.176, 6.864], [0.778, 9.509, 10.971], [5.959, 2.256, 6.152], [4.468, 10.205, 12.172], [1.162, 3.162, 7.228], [6.44, 9.789, 7.11], [9.436, 4.227, 12.048], [1.526, 6.762, 10.033], [10.485, 0.006, 9.969], [8.837, 1.728, 7.372], [5.156, 6.067, 6.032], [8.263, 9.516, 8.928], [6.666, 4.734, 7.772], [5.213, 7.354, 9.23], [9.566, 3.028, 13.124], [4.788, 8.552, 5.486], [5.205, 2.347, 13.518], [5.087, 5.816, 9.778], [4.737, 2.256, 7.252], [8.179, 0.237, 11.262], [1.644, 3.34, 8.783], [6.424, 5.077, 6.178], [8.164, 0.55, 12.865], [6.85, 0.03, 13.579], [2.631, 1.6, 13.896], [2.116, 4.315, 18.068], [8.926, 6.031, 8.043], [8.643, 1.626, 8.98], [3.774, 10.405, 6.758], [5.509, 3.865, 12.952], [8.158, 5.152, 11.766], [4.245, 7.67, 7.989], [7.83, 5.786, 5.677], [4.833, 8.303, 10.46], [1.404, 4.589, 6.541], [9.739, 3.545, 14.648], [10.122, 7.134, 12.203], [8.938, 6.659, 6.532], [8.978, 0.225, 6.76], [8.45, 0.552, 16.558], [2.813, 1.052, 8.839], [0.255, 6.339, 10.953], [2.674, 2.462, 9.676], [2.428, 2.235, 11.237], [3.999, 4.857, 10.428], [6.907, 4.535, 12.58], [8.029, 9.513, 7.318], [0.859, 4.086, 20.145], [9.629, 1.41, 23.332], [4.382, 9.244, 22.231], [0.883, 7.805, 23.756], [6.13, 1.409, 23.333], [2.61, 0.084, 15.735], [9.629, 6.66, 23.331], [2.973, 6.87, 18.109], [2.631, 8.127, 21.939], [7.879, 9.247, 22.234], [2.631, 6.656, 23.328], [4.005, 4.243, 19.936], [0.877, 5.364, 23.698], [0.88, 3.993, 22.23], [6.72, 5.967, 17.283], [7.875, 5.366, 23.705], [2.735, 0.176, 19.626], [0.954, 9.769, 20.112], [7.882, 2.559, 23.758], [0.404, 6.957, 13.642], [6.131, 2.879, 21.943], [2.631, 9.598, 17.771], [7.882, 7.808, 23.759], [4.38, 7.805, 23.757], [7.879, 3.996, 22.232], [4.323, 9.312, 20.002], [2.47, 5.612, 16.491], [6.176, 0.309, 19.648], [7.034, 1.878, 19.134], [2.631, 2.877, 21.938], [4.378, 2.556, 23.757], [4.678, 8.139, 18.237], [7.876, 0.117, 23.707], [9.618, 0.157, 21.747], [6.168, 9.577, 17.974], [5.192, 7.376, 16.423], [0.883, 2.555, 23.756], [2.626, 0.152, 21.746], [2.251, 5.493, 19.74], [4.241, 4.377, 16.704], [0.645, 1.094, 15.734], [3.744, 3.073, 15.06], [10.008, 9.42, 18.244], [4.421, 1.357, 19.374], [7.176, 6.234, 15.205], [0.881, 9.243, 22.23], [9.629, 8.131, 21.943], [6.126, 0.156, 21.747], [0.877, 0.114, 23.7], [4.38, 3.994, 22.23], [2.627, 5.402, 21.745], [9.246, 8.825, 15.728], [0.706, 6.687, 16.656], [6.131, 6.657, 23.332], [6.124, 5.406, 21.745], [3.781, 3.056, 18.366], [4.356, 10.338, 14.97], [8.304, 7.159, 17.431], [4.381, 0.114, 23.702], [5.768, 6.75, 18.894], [6.132, 8.13, 21.943], [8.062, 9.787, 19.842], [9.618, 5.406, 21.746], [5.309, 6.681, 14.553], [8.178, 9.212, 17.508], [9.63, 2.881, 21.943], [2.631, 1.407, 23.33], [1.046, 8.119, 18.122], [4.38, 5.363, 23.701], [3.145, 6.597, 14.84], [7.295, 4.178, 17.421], [0.938, 7.008, 19.655], [9.462, 0.076, 13.668], [0.461, 2.902, 15.724], [2.052, 7.718, 13.948], [0.384, 2.214, 12.718], [8.204, 2.185, 12.957], [9.706, 0.016, 15.358], [5.194, 0.439, 13.549], [3.581, 1.858, 16.565], [4.991, 4.648, 14.295], [0.603, 2.888, 18.854], [9.864, 1.652, 19.232], [1.585, 10.421, 12.034], [2.071, 1.902, 18.861], [10.354, 3.308, 17.304], [9.773, 0.0, 19.841], [1.696, 9.019, 15.054], [1.921, 3.912, 15.345], [9.325, 6.803, 15.408], [8.382, 2.404, 17.673], [5.426, 7.792, 12.988]]}, "run_times": ["melt and quench of 2 cells with the learned potential PET-MAD, 64 runs (164 atoms): 2,126 to 6,002 s each on 4 vCPUs (AMD EPYC, Intel Xeon).", "r²SCAN relaxation, 128 runs (164 atoms): 113 to 1,000 s each on 16 vCPUs (AMD EPYC, Intel Xeon).", "HSE06 single point, 4 runs (164 atoms): 379 to 558 s each on 16 vCPUs (AMD EPYC)."]}